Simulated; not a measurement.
{"formula": "LiCeSi2", "space_group": "Pnma", "property": "plasma frequency and Fermi velocity", "method": {"name": "r²SCAN", "program": "The DFT code and BoltzTraP2 26.3.1", "known_error": "In our tests on 28 metals, its plasma frequencies missed the measured ones by 13% in the median and were mostly too high, most of all in the magnets Fe and FeSn, at 1.7 and 2.6 times the measured."}, "notes": ["BoltzTraP2 interpolated the bands from 1886 irreducible k-points. The sums over the Fermi surface are at 300 K, without spin–orbit coupling. The plasma frequency is Drude's, unscreened. All electrons are taken to have one mean free path λ, which isn't calculated. Correlations that make electrons heavier are left out.", "These are the figures of the magnetic order that is given, and can change much with that order.", "Where Ce's 4f states lie at the Fermi level, their correlation can make the real velocity and plasma frequency far lower.", "The remaining notes are on the crystal's structure and ground state.", "r²SCAN leaves the 4f electron of trivalent Ce at the Fermi level, which can make an insulator a metal. A partly filled 4f shell has several states in r²SCAN, and a calculation can end in one that is up to 0.1 eV per atom above the lowest.", "r²SCAN can give a metal moments that are too large, or that the real one lacks, and can choose the wrong order."], "values": {"plasma_frequency_eV": 1.43, "rms_fermi_velocity_1e5_m_per_s": 1.93, "resistivity_times_mean_free_path_1e-16_ohm_m2": 50.4, "lowest_plasma_frequency_eV": 1.29, "highest_plasma_frequency_eV": 1.63, "resistivity_times_mean_free_path_along_best_axis_1e-16_ohm_m2": 41.9, "resistivity_times_mean_free_path_along_worst_axis_1e-16_ohm_m2": 56.2}, "structure": {"cell": {"a": 7.781, "b": 3.877, "c": 10.629}, "sites": [["Li", "4c", 0.0045, 0.25, 0.109], ["Ce", "4c", 0.3632, 0.25, 0.8653], ["Si", "4c", 0.2707, 0.25, 0.5734], ["Si", "4c", 0.3336, 0.25, 0.1792]], "relaxed_in": "r²SCAN", "starting_structure": "a calculated one from the Materials Project"}, "ground_state": {"method": "r²SCAN", "program": "dft", "energy_above_hull_meV_per_atom": 0, "magnetic_order": "antiferromagnetic"}, "notes_on_the_results": {"notes": ["The plasma frequency is 1.63 eV along b, 1.34 along a and 1.29 along c, with a root mean square of 1.43. On their own k-mesh, these sums have 0.42 states per eV and atom at the Fermi level.", "The resistivity times λ is 41.9 × 10⁻¹⁶ Ω m² along b, 56.1 along a and 56.2 along c, with a harmonic mean of 50.4."]}, "run_times": {"this_property": ["r²SCAN single point with band energies, 14 runs (32 atoms, 150 k-points, spin-polarised): from 8.2 min (bands at 40 k-points) to 25 min (bands at 320 k-points) on 16 vCPUs (AMD EPYC), summing to 3.3 h.", "BoltzTraP2, band interpolation and Boltzmann transport, 5 runs (32 atoms, 30 bands): from 3 s (40 irreducible k-points) to 32 s (1,886 irreducible k-points) on 4 vCPUs, summing to 51 s.", "Together these used 53 vCPU-hours."]}}